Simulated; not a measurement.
{"series": "Ions by the loss of OMe from MH2(OMe), in the gas", "what_changes": "the central atom, M", "about": "These values are gathered from the members' own records, and the series may have further members that aren't given here. A pair of members is compared in the methods that have both. The methods disagree on it if two put it in opposite orders, each by more than any stated margin, and it's otherwise too close to tell if one is within that margin. Signs are counted likewise. A percentage is null where the mean size is within the margin. Agreement between methods doesn't show that they're right.", "quantities": [{"quantity": "the threshold at 0 K of dissociative attachment, with the electron on what is lost, in eV", "methods_and_checks": ["A threshold is the least energy that an electron has to bring for the parts at rest, with no barrier or resonance calculated, and a negative one means that the step gives out energy. Single points in PySCF, in a triple-zeta basis with diffuse functions (quadruple zeta for CCSD(T)), on ωB97X-D3(BJ) structures, with a shared spin–orbit shift and, unless the value is vertical, zero-point energy. A member may never have been made. Each ion has the lowest form that any start reached. Other isomers weren't searched for, and may lie lower. Thresholds of attachment aren't checked against measurements."], "members": [{"member": "e⁻ + BH2(OMe) → BH2 + OCH3⁻", "ωB97M-V": 4.55, "PBE0-D3(BJ)": 4.42, "r²SCAN-D4": 4.29, "B2GP-PLYP-D3(BJ)": 4.46, "CCSD(T)": 4.49}, {"member": "e⁻ + AlH2(OMe) → AlH2 + OCH3⁻", "ωB97M-V": 3.5, "PBE0-D3(BJ)": 3.26, "r²SCAN-D4": 3.26, "B2GP-PLYP-D3(BJ)": 3.46, "CCSD(T)": 3.47}, {"member": "e⁻ + GaH2(OMe) → GaH2 + OCH3⁻", "ωB97M-V": 2.48, "PBE0-D3(BJ)": 2.42, "r²SCAN-D4": 2.41, "B2GP-PLYP-D3(BJ)": 2.58, "CCSD(T)": 2.59}, {"member": "e⁻ + InH2(OMe) → InH2 + OCH3⁻", "ωB97M-V": 1.83, "PBE0-D3(BJ)": 1.75, "r²SCAN-D4": 1.73, "B2GP-PLYP-D3(BJ)": 1.88, "CCSD(T)": 1.88}, {"member": "e⁻ + SiH2(OMe) → SiH2 + OCH3⁻", "ωB97M-V": 2.09, "PBE0-D3(BJ)": 2.34, "r²SCAN-D4": 2.45, "B2GP-PLYP-D3(BJ)": 2.3, "CCSD(T)": 2.18}, {"member": "e⁻ + GeH2(OMe) → GeH2 + OCH3⁻", "ωB97M-V": 1.05, "PBE0-D3(BJ)": 1.2, "r²SCAN-D4": 1.28, "B2GP-PLYP-D3(BJ)": 1.2, "CCSD(T)": 1.12}, {"member": "e⁻ + SnH2(OMe) → SnH2 + OCH3⁻", "ωB97M-V": 0.66, "PBE0-D3(BJ)": 0.72, "r²SCAN-D4": 0.81, "B2GP-PLYP-D3(BJ)": 0.69, "CCSD(T)": 0.66}, {"member": "e⁻ + PH2(OMe) → PH2 + OCH3⁻", "ωB97M-V": 1.91, "PBE0-D3(BJ)": 1.79, "r²SCAN-D4": 1.66, "B2GP-PLYP-D3(BJ)": 1.83, "CCSD(T)": 1.84}, {"member": "e⁻ + AsH2(OMe) → AsH2 + OCH3⁻", "ωB97M-V": 1.31, "PBE0-D3(BJ)": 1.28, "r²SCAN-D4": 1.2, "B2GP-PLYP-D3(BJ)": 1.33, "CCSD(T)": 1.33}, {"member": "e⁻ + SbH2(OMe) → SbH2 + OCH3⁻", "ωB97M-V": 1.19, "PBE0-D3(BJ)": 1.17, "r²SCAN-D4": 1.11, "B2GP-PLYP-D3(BJ)": 1.24, "CCSD(T)": 1.25}], "agreement": {"margin": 0.05, "all methods": {"on_each_member's_sign": {"agree": 10, "disagree": 0}, "on_each_pair's_order": {"agree": 41, "disagree": 3, "too_close_to_tell": 1}}, "PBE0-D3(BJ) against ωB97M-V": {"on_each_member's_sign": {"agree": 10, "disagree": 0}, "on_each_pair's_order": {"agree": 43, "disagree": 0, "too_close_to_tell": 2}, "mean_difference": -0.022, "mean_absolute_difference_as_percent_of_the_mean_size": 5.5, "mean_absolute_difference_in_changes_between_members_as_percent_of_their_mean_size": 12.3}, "r²SCAN-D4 against ωB97M-V": {"on_each_member's_sign": {"agree": 10, "disagree": 0}, "on_each_pair's_order": {"agree": 41, "disagree": 3, "too_close_to_tell": 1}, "mean_difference": -0.037, "mean_absolute_difference_as_percent_of_the_mean_size": 9.0, "mean_absolute_difference_in_changes_between_members_as_percent_of_their_mean_size": 18.1}, "B2GP-PLYP-D3(BJ) against ωB97M-V": {"on_each_member's_sign": {"agree": 10, "disagree": 0}, "on_each_pair's_order": {"agree": 43, "disagree": 0, "too_close_to_tell": 2}, "mean_difference": 0.04, "mean_absolute_difference_as_percent_of_the_mean_size": 4.0, "mean_absolute_difference_in_changes_between_members_as_percent_of_their_mean_size": 8.4}, "CCSD(T) against ωB97M-V": {"on_each_member's_sign": {"agree": 10, "disagree": 0}, "on_each_pair's_order": {"agree": 44, "disagree": 0, "too_close_to_tell": 1}, "mean_difference": 0.024, "mean_absolute_difference_as_percent_of_the_mean_size": 2.7, "mean_absolute_difference_in_changes_between_members_as_percent_of_their_mean_size": 5.5}}}, {"quantity": "the threshold at 0 K of dissociative ionisation, in eV", "methods_and_checks": ["A threshold is the least energy that an electron has to bring for the parts at rest, with no barrier or resonance calculated, and a negative one means that the step gives out energy. Single points in PySCF, in a triple-zeta basis with diffuse functions (quadruple zeta for CCSD(T)), on ωB97X-D3(BJ) structures, with a shared spin–orbit shift and, unless the value is vertical, zero-point energy. A member may never have been made. Each ion has the lowest form that any start reached. Other isomers weren't searched for, and may lie lower. The check that follows covers only the members that are marked as within it. On 16 measured thresholds of dissociative ionisation (of halomethanes, three hydrides and three carbonyls), ωB97M-V is off by a mean of 0.25 eV (2.1%), which passes the limit of 3% that was set beforehand, as do its trends."], "members": [{"member": "e⁻ + BH2(OMe) → BH2⁺ + OCH3 + 2 e⁻", "ωB97M-V": 14.17, "PBE0-D3(BJ)": 14.22, "r²SCAN-D4": 14.22, "B2GP-PLYP-D3(BJ)": 14.16, "CCSD(T)": 14.24}, {"member": "e⁻ + AlH2(OMe) → AlH2⁺ + OCH3 + 2 e⁻", "ωB97M-V": 11.93, "PBE0-D3(BJ)": 11.86, "r²SCAN-D4": 11.93, "B2GP-PLYP-D3(BJ)": 12.02, "CCSD(T)": 12.11}, {"member": "e⁻ + GaH2(OMe) → GaH2⁺ + OCH3 + 2 e⁻", "ωB97M-V": 10.9, "PBE0-D3(BJ)": 10.84, "r²SCAN-D4": 10.96, "B2GP-PLYP-D3(BJ)": 11.03, "CCSD(T)": 11.13}, {"member": "e⁻ + InH2(OMe) → InH2⁺ + OCH3 + 2 e⁻", "ωB97M-V": 9.95, "PBE0-D3(BJ)": 9.83, "r²SCAN-D4": 9.91, "B2GP-PLYP-D3(BJ)": 10.02, "CCSD(T)": 10.1}, {"member": "e⁻ + SiH2(OMe) → SiH2⁺ + OCH3 + 2 e⁻", "ωB97M-V": 12.6, "PBE0-D3(BJ)": 12.65, "r²SCAN-D4": 12.7, "B2GP-PLYP-D3(BJ)": 12.7, "CCSD(T)": 12.83}, {"member": "e⁻ + GeH2(OMe) → GeH2⁺ (as loosely held pieces) + OCH3 + 2 e⁻", "note": "GeH2⁺ has 2 stretched or broken Ge–H bonds (2.19 Å) and 1 new H–H contact at a bonding distance (0.77 Å). Without the long bonds, its pieces are Ge (Hirshfeld charge +0.82) and H2 (Hirshfeld charge +0.18). So this value isn't comparable with an intact ion's.", "ωB97M-V": 11.25, "PBE0-D3(BJ)": 11.37, "r²SCAN-D4": 11.57, "B2GP-PLYP-D3(BJ)": 11.45, "CCSD(T)": 11.55}, {"member": "e⁻ + SnH2(OMe) → SnH2⁺ (as loosely held pieces) + OCH3 + 2 e⁻", "note": "SnH2⁺ has 2 stretched or broken Sn–H bonds (2.47 Å) and 1 new H–H contact at a bonding distance (0.76 Å). Without the long bonds, its pieces are Sn (Hirshfeld charge +0.86) and H2 (Hirshfeld charge +0.14). So this value isn't comparable with an intact ion's.", "ωB97M-V": 9.84, "PBE0-D3(BJ)": 9.84, "r²SCAN-D4": 10.01, "B2GP-PLYP-D3(BJ)": 9.81, "CCSD(T)": 9.95}, {"member": "e⁻ + PH2(OMe) → PH2⁺ + OCH3 + 2 e⁻", "ωB97M-V": 13.05, "PBE0-D3(BJ)": 13.16, "r²SCAN-D4": 13.21, "B2GP-PLYP-D3(BJ)": 13.12, "CCSD(T)": 13.17}, {"member": "e⁻ + AsH2(OMe) → AsH2⁺ + OCH3 + 2 e⁻", "ωB97M-V": 12.08, "PBE0-D3(BJ)": 12.15, "r²SCAN-D4": 12.26, "B2GP-PLYP-D3(BJ)": 12.18, "CCSD(T)": 12.22}, {"member": "e⁻ + SbH2(OMe) → SbH2⁺ + OCH3 + 2 e⁻", "ωB97M-V": 11.29, "PBE0-D3(BJ)": 11.28, "r²SCAN-D4": 11.38, "B2GP-PLYP-D3(BJ)": 11.35, "CCSD(T)": 11.39}], "agreement": {"margin": 0.05, "all methods": {"on_each_member's_sign": {"agree": 10, "disagree": 0}, "on_each_pair's_order": {"agree": 43, "disagree": 1, "too_close_to_tell": 1}}, "PBE0-D3(BJ) against ωB97M-V": {"on_each_member's_sign": {"agree": 10, "disagree": 0}, "on_each_pair's_order": {"agree": 43, "disagree": 0, "too_close_to_tell": 2}, "mean_difference": 0.014, "mean_absolute_difference_as_percent_of_the_mean_size": 0.6, "mean_absolute_difference_in_changes_between_members_as_percent_of_their_mean_size": 5.9}, "r²SCAN-D4 against ωB97M-V": {"on_each_member's_sign": {"agree": 10, "disagree": 0}, "on_each_pair's_order": {"agree": 43, "disagree": 1, "too_close_to_tell": 1}, "mean_difference": 0.109, "mean_absolute_difference_as_percent_of_the_mean_size": 1.0, "mean_absolute_difference_in_changes_between_members_as_percent_of_their_mean_size": 7.5}, "B2GP-PLYP-D3(BJ) against ωB97M-V": {"on_each_member's_sign": {"agree": 10, "disagree": 0}, "on_each_pair's_order": {"agree": 44, "disagree": 0, "too_close_to_tell": 1}, "mean_difference": 0.078, "mean_absolute_difference_as_percent_of_the_mean_size": 0.7, "mean_absolute_difference_in_changes_between_members_as_percent_of_their_mean_size": 4.6}, "CCSD(T) against ωB97M-V": {"on_each_member's_sign": {"agree": 10, "disagree": 0}, "on_each_pair's_order": {"agree": 44, "disagree": 0, "too_close_to_tell": 1}, "mean_difference": 0.163, "mean_absolute_difference_as_percent_of_the_mean_size": 1.4, "mean_absolute_difference_in_changes_between_members_as_percent_of_their_mean_size": 5.2}}}, {"quantity": "the threshold at 0 K of dissociative attachment, with the electron on what remains, in eV", "methods_and_checks": ["A threshold is the least energy that an electron has to bring for the parts at rest, with no barrier or resonance calculated, and a negative one means that the step gives out energy. Single points in PySCF, in a triple-zeta basis with diffuse functions (quadruple zeta for CCSD(T)), on ωB97X-D3(BJ) structures, with a shared spin–orbit shift and, unless the value is vertical, zero-point energy. A member may never have been made. Each ion has the lowest form that any start reached. Other isomers weren't searched for, and may lie lower. Thresholds of attachment aren't checked against measurements."], "members": [{"member": "e⁻ + BH2(OMe) → BH2⁻ + OCH3", "note": "The singlet of BH2⁻ lies too close to its triplet to be sure of its spin.", "ωB97M-V": 5.74, "PBE0-D3(BJ)": 5.39, "r²SCAN-D4": 5.19, "B2GP-PLYP-D3(BJ)": 5.81, "CCSD(T)": 5.77}, {"member": "e⁻ + AlH2(OMe) → AlH2⁻ + OCH3", "ωB97M-V": 3.85, "PBE0-D3(BJ)": 3.64, "r²SCAN-D4": 3.71, "B2GP-PLYP-D3(BJ)": 4.04, "CCSD(T)": 3.9}, {"member": "e⁻ + GaH2(OMe) → GaH2⁻ + OCH3", "ωB97M-V": 2.76, "PBE0-D3(BJ)": 2.68, "r²SCAN-D4": 2.69, "B2GP-PLYP-D3(BJ)": 3.0, "CCSD(T)": 2.94}, {"member": "e⁻ + InH2(OMe) → InH2⁻ + OCH3", "ωB97M-V": 1.93, "PBE0-D3(BJ)": 1.8, "r²SCAN-D4": 1.81, "B2GP-PLYP-D3(BJ)": 2.05, "CCSD(T)": 2.01}, {"member": "e⁻ + SiH2(OMe) → SiH2⁻ + OCH3", "ωB97M-V": 2.58, "PBE0-D3(BJ)": 2.47, "r²SCAN-D4": 2.46, "B2GP-PLYP-D3(BJ)": 2.78, "CCSD(T)": 2.65}, {"member": "e⁻ + GeH2(OMe) → GeH2⁻ + OCH3", "ωB97M-V": 1.5, "PBE0-D3(BJ)": 1.41, "r²SCAN-D4": 1.37, "B2GP-PLYP-D3(BJ)": 1.68, "CCSD(T)": 1.6}, {"member": "e⁻ + SnH2(OMe) → SnH2⁻ + OCH3", "ωB97M-V": 0.98, "PBE0-D3(BJ)": 0.86, "r²SCAN-D4": 0.85, "B2GP-PLYP-D3(BJ)": 1.08, "CCSD(T)": 1.03}, {"member": "e⁻ + PH2(OMe) → PH2⁻ + OCH3", "ωB97M-V": 2.15, "PBE0-D3(BJ)": 2.02, "r²SCAN-D4": 1.93, "B2GP-PLYP-D3(BJ)": 2.22, "CCSD(T)": 2.16}, {"member": "e⁻ + AsH2(OMe) → AsH2⁻ + OCH3", "ωB97M-V": 1.58, "PBE0-D3(BJ)": 1.49, "r²SCAN-D4": 1.43, "B2GP-PLYP-D3(BJ)": 1.7, "CCSD(T)": 1.65}, {"member": "e⁻ + SbH2(OMe) → SbH2⁻ + OCH3", "ωB97M-V": 1.34, "PBE0-D3(BJ)": 1.24, "r²SCAN-D4": 1.23, "B2GP-PLYP-D3(BJ)": 1.49, "CCSD(T)": 1.46}], "agreement": {"margin": 0.05, "all methods": {"on_each_member's_sign": {"agree": 10, "disagree": 0}, "on_each_pair's_order": {"agree": 44, "disagree": 0, "too_close_to_tell": 1}}, "PBE0-D3(BJ) against ωB97M-V": {"on_each_member's_sign": {"agree": 10, "disagree": 0}, "on_each_pair's_order": {"agree": 45, "disagree": 0}, "mean_difference": -0.141, "mean_absolute_difference_as_percent_of_the_mean_size": 5.8, "mean_absolute_difference_in_changes_between_members_as_percent_of_their_mean_size": 5.1}, "r²SCAN-D4 against ωB97M-V": {"on_each_member's_sign": {"agree": 10, "disagree": 0}, "on_each_pair's_order": {"agree": 45, "disagree": 0}, "mean_difference": -0.174, "mean_absolute_difference_as_percent_of_the_mean_size": 7.1, "mean_absolute_difference_in_changes_between_members_as_percent_of_their_mean_size": 7.6}, "B2GP-PLYP-D3(BJ) against ωB97M-V": {"on_each_member's_sign": {"agree": 10, "disagree": 0}, "on_each_pair's_order": {"agree": 44, "disagree": 0, "too_close_to_tell": 1}, "mean_difference": 0.144, "mean_absolute_difference_as_percent_of_the_mean_size": 5.9, "mean_absolute_difference_in_changes_between_members_as_percent_of_their_mean_size": 4.4}, "CCSD(T) against ωB97M-V": {"on_each_member's_sign": {"agree": 10, "disagree": 0}, "on_each_pair's_order": {"agree": 44, "disagree": 0, "too_close_to_tell": 1}, "mean_difference": 0.076, "mean_absolute_difference_as_percent_of_the_mean_size": 3.1, "mean_absolute_difference_in_changes_between_members_as_percent_of_their_mean_size": 3.6}}}]}